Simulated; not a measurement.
{"formula": "CaTm2S4", "space_group": "Pnma", "property": "lattice thermal conductivity", "of": {"temperature_K": 300}, "method": {"name": "the phonons' Boltzmann equation with three-phonon, four-phonon and isotope scattering, and wave-like tunnelling between branches, on forces from r²SCAN", "program": "Our DFT code, phono3py 4.13 and FourPhonon 1.3, with our own scripts for the force constants", "known_error": "In our test of r²SCAN near 300 K on 44 crystals that are bonded in three dimensions, it lay typically 13% above single crystals' measured values and 50% above polycrystals', and one in ten was off by a factor of 2."}, "notes": ["The crystal is taken as perfectly ordered, and any mixing of its elements on one kind of site, as in a solid solution, would usually lower the conductivity, and greatly if their masses differ widely.", "The conductivity is a mean over directions, for the perfect lattice as it is at 0 K, whether or not that survives to this temperature.", "The force constants were fitted to the forces in 50 randomly displaced supercells, with Born charges found by perturbation theory in our DFT code with r²SCAN.", "The strongest bonds set the cubic forces' share, which says little of a loosely held atom.", "The carriers' medians are weighted by the heat that each mode carries, and that of the free path needn't be the product of the other two. These medians follow whichever modes still carry the heat, so more scattering can raise them.", "The carriers' speed along a direction is only its part that way, and the figures that name no direction are of the mean.", "Branches are counted from the lowest at each wavevector.", "The phonons' mesh has 325 wavevectors, and a listed mode's share of the heat is that of all its equivalent wavevectors together. The modes nearest Γ also stand for the longer waves that the mesh misses, so their shares, and those of the lowest frequencies, depend on the mesh.", "Tunnelling between branches is in the conductivity, and is left out of the shares of the heat and of the medians.", "The 4f levels of Tm, which scatter phonons and hold heat in a real crystal, are left out.", "An element's sites are numbered in the order in which the structure lists them.", "Wavevectors q are in the reciprocal axes of the conventional cell.", "Our tests of these vibrations against measurement had no crystal with a partly filled 4f shell in the core.", "The remaining notes are on the crystal's structure and ground state.", "Tm is calculated as trivalent, with its 4f electrons held in the core, so their moment and levels are left out. Its PAW file is pslibrary's, regenerated with an added f projector that was set by agreement with VASP.", "Tm's empty 4f level may really lie below the conduction band, and narrow the gap.", "The gap in r²SCAN is typically 20 to 30% too narrow, by our tests."], "structure": {"cell": {"a": 12.822, "b": 3.846, "c": 12.989}, "sites": [["Ca", "4c", 0.1308, 0.25, 0.0833], ["Tm", "4c", 0.3528, 0.25, 0.2977], ["Tm", "4c", 0.393, 0.25, 0.9172], ["S", "4c", 0.0308, 0.25, 0.8815], ["S", "4c", 0.242, 0.25, 0.4737], ["S", "4c", 0.2827, 0.25, 0.7384], ["S", "4c", 0.4662, 0.25, 0.118]], "relaxed_in": "r²SCAN", "starting_structure": "a calculated one from the Materials Project"}, "values": {"conductivity_W_per_m_K": 3.6, "conductivity_by_axis_W_per_m_K": {"a": 3.0, "b": 5.3, "c": 2.6}, "isotopically_pure_conductivity_W_per_m_K": 3.7, "conductivity_in_100_nm_grains_W_per_m_K": 2.3, "conductivity_by_axis_within_one_100_nm_grain_W_per_m_K": {"a": 1.6, "b": 4.0, "c": 1.4}, "frequency_below_which_heat_is_carried_in_100_nm_grains_cm-1": {"50%": 60, "90%": 148}, "percent_of_heat_by_the_lowest_three_branches_in_100_nm_grains": 39, "lattice_thermal_diffusivity_mm2_per_s": 2.2, "isochoric_heat_capacity_MJ_per_m3_K": 1.67, "heat_carriers": {"median_free_path_nm": 47, "median_speed_km_per_s": 2.3, "median_lifetime_ps": 17, "percent_of_heat_capacity_that_carries_half_the_heat": 0.75}, "heat_carriers_along_the_best_direction": {"median_speed_km_per_s": 1.7, "median_lifetime_ps": 9.2, "percent_of_heat_capacity_that_carries_half_the_heat": 1.8}, "heat_carriers_along_the_worst_direction": {"median_speed_km_per_s": 1.7, "median_lifetime_ps": 31, "percent_of_heat_capacity_that_carries_half_the_heat": 0.15}, "frequency_below_which_heat_is_carried_cm-1": {"50%": 42, "90%": 113}, "percent_of_heat_by_frequency_cm-1": {"0 to 20": 10, "20 to 40": 36, "40 to 60": 21, "60 to 80": 10, "80 to 100": 9, "100 to 120": 5, "120 to 140": 2, "140 to 160": 1, "160 to 180": 1, "over 180": 4}, "percent_of_heat_by_branch": {"1": 17, "2": 17, "3": 23, "4": 3, "5": 4, "6": 3, "7 to 84": 34}, "modes_that_carry_the_most_heat": [{"branch": 3, "at": "q = (1/5, 0, 0)", "equivalent_wavevectors": 2, "frequency_cm-1": 24, "speed_km_per_s": 4.6, "lifetime_ps": 130, "percent_of_heat": 5.2}, {"branch": 3, "at": "q = (0, 1/13, 0)", "equivalent_wavevectors": 2, "frequency_cm-1": 35, "speed_km_per_s": 5.1, "lifetime_ps": 45, "percent_of_heat": 3.0}, {"branch": 3, "at": "q = (0, 0, 1/5)", "equivalent_wavevectors": 2, "frequency_cm-1": 24, "speed_km_per_s": 4.6, "lifetime_ps": 78, "percent_of_heat": 3.0}, {"branch": 3, "at": "q = (0, 1/13, 1/5)", "equivalent_wavevectors": 4, "frequency_cm-1": 39, "speed_km_per_s": 4.5, "lifetime_ps": 32, "percent_of_heat": 2.6}, {"branch": 2, "at": "q = (1/5, 1/13, 1/5)", "equivalent_wavevectors": 8, "frequency_cm-1": 29, "speed_km_per_s": 2.8, "lifetime_ps": 49, "percent_of_heat": 2.6}, {"branch": 3, "at": "q = (1/5, 0, 1/5)", "equivalent_wavevectors": 4, "frequency_cm-1": 34, "speed_km_per_s": 4.5, "lifetime_ps": 37, "percent_of_heat": 2.5}, {"branch": 1, "at": "q = (1/5, 0, 1/5)", "equivalent_wavevectors": 4, "frequency_cm-1": 18, "speed_km_per_s": 2.4, "lifetime_ps": 120, "percent_of_heat": 2.2}, {"branch": 2, "at": "q = (1/5, 1/13, 0)", "equivalent_wavevectors": 4, "frequency_cm-1": 24, "speed_km_per_s": 2.8, "lifetime_ps": 72, "percent_of_heat": 2.2}], "heat_capacity_weighted_anharmonic_linewidth_percent_of_frequency": 1.7, "cubic_forces_at_classical_thermal_displacements_percent_of_harmonic": 18, "four_phonon_percent_of_heat_carrying_phonons_scattering": 4, "tunnelling_percent_of_conductivity": 5}, "ground_state": {"method": "r²SCAN", "program": "our DFT code", "energy_above_hull_meV_per_atom": 0, "magnetic_order_without_4f_moments": "none"}, "notes_on_the_results": {"notes": ["The conductivity would be 4% higher without four-phonon scattering, and unchanged in the relaxation-time approximation.", "Our own correction for the longest sound waves, which phono3py's mesh samples poorly, gives 13% of the conductivity.", "The grains' walls are taken to scatter every phonon. The conductivity in grains includes 0.19 W/(m K) of tunnelling, which was calculated again with the walls' scattering added to the modes' widths. The values by axis within one grain include tunnelling.", "Tunnelling isn't calculated again for the mean values without four-phonon scattering and with one isotope of each element, but is held at 0.19 W/(m K).", "By the fitted force constants, the lowest optical mode at Γ is 39 cm⁻¹, moving the atoms mostly along b, with 76% of its kinetic energy on Tm (42% on Tm2 and 34% on Tm1) and 21% on S; and the lowest mode of the waves that double the cell, at q = (0, 0, 1/2), is 26 cm⁻¹, moving the atoms mostly along b, with 70% of its kinetic energy on Tm (36% on Tm2 and 34% on Tm1) and 23% on S. Under 40 cm⁻¹ the fit can be off by tens of cm⁻¹, and can hide a weak instability. A mode can be low because its atoms are heavy, so these shares needn't show which atom is held most loosely.", "A separate calculation of its harmonic spectrum, by frozen waves, found no imaginary mode at its own wavevectors."]}, "run_times": {"this_property": ["Drawing of randomly displaced supercells: 2 s on 4 vCPUs (AMD EPYC).", "Our DFT code, r²SCAN single point, 54 runs: from 21 s (84 atoms, 5 k-points) to 89 s (140 atoms, 2×2×2 k-mesh) on 16 vCPUs (AMD EPYC), summing to 44 min.", "Our DFT code, r²SCAN DFPT permittivity and Born charges with their ground state (28 atoms, 32 k-points, 192-point k-mesh for the field's response in a reduced basis): 11 min on 16 vCPUs (Intel Xeon).", "phono3py and FourPhonon, phonon Boltzmann transport with three-phonon scattering and randomly sampled four-phonon processes, after a fit of force constants to given forces (28 atoms, 325 three-phonon q-points): 7.3 min on 16 vCPUs (AMD EPYC).", "Together these used 16 vCPU-hours."]}}